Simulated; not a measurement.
{"property": "capture of carriers at a defect's level", "host": "Hf₀.₅Zr₀.₅O₂ in hafnia's polar orthorhombic form, with Hf and Zr in alternate (001) planes", "formula": "HfZrO4", "space_group": "Pc", "defect": "C on a site of O next to Mg on a site of Hf", "symbol": "C_O–Mg_Hf", "level": "(-2/-3)", "lies_on": "site 2 of O's 4 kinds (2 Hf and 1 Zr at a mean 2.11 Å in the crystal)", "method": "Every value is calculated by DFT, and not measured, in our plane-wave PAW DFT code. Each is under its method's name: the screened hybrid HSE06; DD-r²SCAN, which is r²SCAN with a share of 1/ε∞ = 0.205 of unscreened exact exchange; the middle-range hybrid HISS; or plain r²SCAN, whose gap is too narrow. The cell has 144 sites, on r²SCAN's lattice, with one mean-value k-point and smooth cutoffs centred on 510 eV (HSE06 and HISS) and 540 eV (DD-r²SCAN and r²SCAN). Each charge's start came from a search of many sites, shapes and spins in r²SCAN and HSE06, on an earlier build. HSE06 relaxed those starts. To find two states that a downhill path joins, one charge's structure is then given the other charge and relaxed. Each method relaxed both states at those spins, and followed each along the line through the minima, with closed shells kept unpolarised. Lower electronic states were searched for at both minima's structures, and not at the other points. The points take a looser SCF tolerance than the default, which moved a test's energy by under 0.2 meV. Where the carrier leaves its orbital on the defect, the difference of the two curves is extended as a straight line. Levels have Kumagai and Oba's correction (Phys. Rev. B 89, 195205), and count from that method's own band edges. The ions beyond the cell are added, as a second vibration that a point charge displaces, to the relaxation energies, Huang–Rhys factors, light, barriers and cross-sections. Cross-sections follow Alkauskas, Yan and Van de Walle (Phys. Rev. B 90, 075202), on each method's anharmonic curves. All take HSE06's electron–phonon coupling with the bands within 26 meV of the edge, uncorrected for the cell's charge, and a point charge's Sommerfeld factor at HSE06's harmonic mean mass. That analysis is by our own code. There is no spin–orbit coupling, dispersion term, vibrational entropy or narrowing of the gap by vibrations.", "lab_check": {"result": "This kind missed most of the marks that were set before it was compared with measurements. Only its levels passed. The figures are HSE06's, mostly for Si, Ge and GaN, and no gate oxide or silicon nitride was checked.", "levels": "Passed in HSE06 and DD-r²SCAN, and missed in the other two. 55 of 57 were found, and missed by 0.13 eV on average (10% of the gap), and by up to 0.67. DD-r²SCAN's missed by 0.13, HISS's by 0.18 and r²SCAN's by 0.28. Differences within a host missed by 0.14 eV, which is 90% of their mean size, though those over 0.2 eV had the right sign in 93% of pairs. The only three in oxides (Ga₂O₃ and ZnO) were all about 0.4 eV too shallow (34 to 71% of their depth). HSE06's gaps of GaN and AlN are 8% too narrow, and the other hybrids' 5 to 16% too wide. Oxides' gaps may be further off.", "relaxation_energies": "Missed. 20 were too large by 0.17 eV on average (53% of the measured mean), as an offset and not a factor, and the other hybrids' were larger still. In GaN about 0.07 eV of that comes from how the measured ones are defined. Changes within a host were good to 28%, and those over 0.1 eV had the right sign in 96% of pairs. Ten phonon energies were 37% too low, largely as they leave out the ions beyond the cell.", "light": "Missed. All 16 energies were too low, by 0.45 eV on average (17%; DD-r²SCAN's missed by 12% and HISS's by 11%) and by up to 1.3 in ZnO, though changes over 0.2 eV within a host all had the right sign. Ten widths in GaN were within 11% on average, but their order was unreliable.", "cross_sections": "Missed badly. 30 of 44 got a value. The 16 that release under three times their relaxation energy were off by a median factor of 10, and by up to 10⁵. The other 14 were off by a median factor of about 6,000, and by up to 10¹⁰ or more, nearly all too low, as were all 7 at attractive centres.", "barriers": "Missed. The cross-sections' own had a value for only 11, which missed by 0.02 eV on average, or as much as their size. Of the 16 classical barriers on the curves, 8 were under 0.1 eV, and the rest were 0.12 to 2.3 eV. So a high barrier or a small cross-section here doesn't show that the real capture is slow."}, "known_error": "A random sample, of 69 levels of 25 defects, was repeated in HSE06 in a cell about twice as large, at one k-point. In gaps over 2 eV the levels moved by 0.3% of the gap on average, the relaxation energies by 1.5% of their mean and the barriers by 5% of theirs. In narrower gaps those were 1.3%, 7% and 27%, the last mostly in a few cases. Cross-sections typically moved under twofold, but at worst by over 10⁵ (in Ge). By the later, fuller set of those repeats, about one in nine distances between the minima, and one in seven Huang–Rhys factors, moved by 10% or more. Searching 26 crossings in all coordinates changed their barriers by about 20% of their mean, and lowered 5 by over 0.1 eV. In a small cell, VASP's HSE06 repeated 172 sums of the two relaxation energies to 0.3% of their mean in the wider gaps, and to 0.5% in the narrower. In one more it ended in another electronic state, and was 55% higher. A barrier that rests on an extended curve is rough. Searching 61 defects again, with three times the random moves, found a lower state at 7 of their 183 stable charges (4%).", "definitions": "Q is the mass-weighted distance along the straight line from the higher charge's minimum (x = 0) to the lower's (x = 1). A charge's relaxation energy is its energy at the other's structure above its own minimum. Its phonon energy is from the cell's curvature along Q about that minimum, and its Huang–Rhys factor counts the phonons in its relaxation. A barrier on the curves is the least classical energy at which the two states meet, with the carrier at its band's edge. Tunnelling or a crossing off the line can make a real activation energy far lower, and a repulsive centre's field adds to it. Marcus's is (released − λ)²/4λ, for the mean relaxation energy λ, where the two are within twofold. A capture is inverted if it releases more than the final charge's relaxation energy. Light's energies are vertical ones, between the level and that band's edge. They're given where they lie in the gap and both charges keep the carrier on the defect, and don't show that it glows. A width is at half height, for a Gaussian. It takes one vibration along the line for all those in the cell, and so is narrower than they would give wherever soft and stiff ones both take part. A cross-section is for direct capture by many phonons alone, into one final structure, and is the coefficient over √(3kT/m), with the density-of-states mass. It leaves out capture through excited or hydrogen-like states, other vibrations, Auger capture and light, so a real one can be far larger. The carrier is taken to be in its band, though many oxides trap holes by themselves. A host's atom between the sites, with an empty site beside it, has sometimes just swung aside by about 1 Å, with its bonds whole. A small v is a vacancy.", "notes_with_values_in_HSE06_unless_they_name_another_method": ["In this host HSE06 traps a hole with no defect, about 0.35 eV from its band's edge. So a defect binds one only by as much as its level is deeper than that.", "Some of these results are doubtful; see the notes after them."], "band_gap_eV": {"HSE06": 5.62, "DD-r²SCAN": 6.33, "HISS": 6.49, "r²SCAN": 4.47}, "level_above_valence_band_eV": {"HSE06": 4.11, "DD-r²SCAN": 4.29, "HISS": 4.66, "r²SCAN": 3.13}, "distance_between_the_minima_u½Å": {"HSE06": 4.95, "DD-r²SCAN": 4.87, "HISS": 4.9, "r²SCAN": 4.78}, "longest_move_of_an_atom_Å": {"HSE06": 0.64, "DD-r²SCAN": 0.64, "HISS": 0.66, "r²SCAN": 0.61}, "part_of_each_relaxation_energy_from_ions_beyond_the_cell_eV": 0.29, "states": [{"charge": -2, "net_spin_μB": 0, "structure_in_HSE06": "One C lies 0.71 Å from a 3-fold site of O, with 1 O at 1.50 Å, 2 Zr at 2.11 to 2.44 Å, 1 Hf at 2.20 Å and 1 Mg at 2.22 Å. One Mg lies on a 7-fold site of Hf, with 6 O at 1.99 to 2.43 Å and 1 C at 2.22 Å. Those two atoms are 2.22 Å apart.", "relaxation_energy_eV": {"HSE06": 2.35, "DD-r²SCAN": 2.27, "HISS": 2.38, "r²SCAN": 2.02}, "phonon_energy_meV": {"HSE06": 55, "DD-r²SCAN": 56, "HISS": 59, "r²SCAN": 52}, "Huang_Rhys_factor": {"HSE06": 41.0, "DD-r²SCAN": 39.0, "HISS": 39.0, "r²SCAN": 37.0}}, {"charge": -3, "net_spin_μB": 1, "structure_in_HSE06": "One C lies 0.39 Å from a 3-fold site of O, with 2 Zr at 2.08 to 2.49 Å, 1 Hf at 2.11 Å, 1 Mg at 2.23 Å and 1 O at 2.47 Å. One Mg lies on a 7-fold site of Hf, with 6 O at 2.04 to 2.51 Å and 1 C at 2.23 Å. Those two atoms are 2.23 Å apart.", "relaxation_is_a_rough_one_from_an_extended_curve_in": "HSE06, DD-r²SCAN, HISS and r²SCAN", "relaxation_energy_eV": {"HSE06": 2.81, "DD-r²SCAN": 3.1, "HISS": 3.24, "r²SCAN": 2.71}, "phonon_energy_meV": {"HSE06": 40, "DD-r²SCAN": 42, "HISS": 44, "r²SCAN": 40}, "Huang_Rhys_factor": {"HSE06": 66.0, "DD-r²SCAN": 70.0, "HISS": 71.0, "r²SCAN": 64.0}}], "electron_capture": {"reaction": "C_O–Mg_Hf(-2) + e⁻ → C_O–Mg_Hf(-3)", "centre": "repulsive", "energy_released_eV": {"HSE06": 1.51, "DD-r²SCAN": 2.04, "HISS": 1.84, "r²SCAN": 1.34}, "barrier_rests_on_an_extended_curve_in": "HSE06, DD-r²SCAN, HISS and r²SCAN", "Marcus's_barrier_eV": {"HSE06": 0.11, "DD-r²SCAN": 0.04, "HISS": 0.08, "r²SCAN": 0.11}, "absorbed_light_that_frees_the_carrier_eV": {"HSE06": 3.86, "DD-r²SCAN": 4.3, "HISS": 4.22, "r²SCAN": 3.36}, "direct_multiphonon_cross_section_at_300_K_cm²": {"HSE06": 8.9e-23, "DD-r²SCAN": 5.7e-21, "HISS": 7.3e-23, "r²SCAN": 4e-23}, "its_range_among_the_hybrids_in_decades": 1.9, "in_HSE06": {"coupling_eV_per_u½Å": 0.011, "coupling_taken_at": "C_O–Mg_Hf(-3)", "Sommerfeld_factor_at_300_K": 0.0004, "coefficient_at_300_K_cm³_per_s": 7.7e-16, "cross_section_cm²": {"150 K": "under 1e-24", "450 K": 4.4e-21}, "its_activation_energy_near_300_K_eV": 0.28}}, "hole_capture": {"reaction": "C_O–Mg_Hf(-3) + h⁺ → C_O–Mg_Hf(-2)", "centre": "attractive", "energy_released_eV": {"HSE06": 4.11, "DD-r²SCAN": 4.29, "HISS": 4.66, "r²SCAN": 3.13}, "barrier_on_the_curves_eV": {"HSE06": "not found, as the level stops moving", "DD-r²SCAN": "not found, as the level stops moving", "HISS": "not found, as the level stops moving"}, "Marcus's_barrier_eV": {"HSE06": 0.23, "DD-r²SCAN": 0.24, "HISS": 0.3, "r²SCAN": 0.06}, "emitted_light_eV": {"HSE06": 1.76, "DD-r²SCAN": 2.03, "HISS": 2.28, "r²SCAN": 1.11}, "its_width_at_0_K_eV": {"HSE06": 0.49, "DD-r²SCAN": 0.48, "HISS": 0.48, "r²SCAN": 0.46}, "doubts_on_the_cross_section": "The coupling along the line is very weak, as it is where symmetry forbids it, so other vibrations, or a band just past the edge, may carry the capture. An attractive centre often captures much faster through its hydrogen-like states.", "direct_multiphonon_cross_section_at_300_K_cm²": {"r²SCAN": 1.5e-22}, "in_HSE06": {"coupling_eV_per_u½Å": 0.0003, "coupling_taken_at": "C_O–Mg_Hf(-3)", "Sommerfeld_factor_at_300_K": 27.0}}, "agreement_between_methods": {"the_level_lies": {"in the gap's upper half": "HSE06, DD-r²SCAN, HISS and r²SCAN"}, "the_electron's_capture_is": {"not inverted": "HSE06, DD-r²SCAN, HISS and r²SCAN"}, "the_hole's_capture_is": {"inverted": "HSE06, DD-r²SCAN, HISS and r²SCAN"}, "range_of_λ_among_the_hybrids_as_percent_of_its_mean": 9}, "atoms_in_HSE06": {"orbital_that_takes_the_carrier": "By Löwdin's projections at x = 0.5 and one k-point, which can make like atoms differ, it has 40% on C1 (mostly p), 17% on O1 (mostly p), 13% on Zr1 (mostly d) and 11% on Hf1 (mostly d), and 2% on the half of the atoms that is furthest from the defect.", "bonds_and_near_distances_that_change_most_Å_from_-2_to_-3": ["O1–C1 1.498 → 2.471", "O1–Hf2 2.755 → 2.069", "O4–Mg1 2.201 → 2.467", "Zr2–O10 2.248 → 2.479", "Zr1–O11 2.738 → 2.520", "O9–Zr2 2.257 → 2.471"], "columns": "atom | place at x = 0, in Å from the defect's middle | move to x = 1, in Å | moments at x = 0 and 1, in μB | Bader charges likewise", "nearest_atoms": ["C1 | 0.56 0.78 -0.55 | 0.32 -0.12 0.00 | 0.00 0.54 | -1.04 -1.61", "Mg1 | -0.56 -0.78 0.55 | -0.04 0.21 0.01 | 0.00 0.03 | 1.76 1.75", "O1 | -0.90 1.01 -0.35 | -0.63 0.07 0.09 | 0.00 0.09 | -1.27 -1.37", "O2 | -2.00 -1.60 1.65 | -0.02 0.04 -0.02 | 0.00 0.00 | -1.42 -1.42", "O3 | 0.69 -1.99 1.69 | -0.03 0.04 -0.04 | 0.00 0.00 | -1.42 -1.42", "Zr1 | 1.50 -0.43 -2.01 | 0.07 -0.10 -0.11 | 0.00 0.11 | 2.52 2.54", "Hf1 | 2.00 2.16 0.37 | 0.02 0.02 0.01 | 0.00 0.07 | 2.64 2.62", "O4 | 0.49 -2.06 -0.90 | 0.05 -0.07 -0.08 | 0.00 0.00 | -1.42 -1.40", "O5 | -0.07 0.38 2.40 | -0.01 0.03 -0.01 | 0.00 0.01 | -1.37 -1.38", "O6 | -2.24 -1.66 -0.97 | -0.01 -0.01 -0.01 | 0.00 0.00 | -1.38 -1.38", "Zr2 | -0.76 2.08 -2.14 | 0.00 -0.16 0.21 | 0.00 0.03 | 2.65 2.65", "O7 | 0.41 3.35 -0.92 | 0.02 -0.05 0.03 | 0.00 0.01 | -1.37 -1.38", "O8 | -0.06 0.48 -3.15 | 0.02 -0.01 0.01 | 0.00 0.01 | -1.35 -1.36", "O9 | 0.73 3.15 -3.45 | 0.02 0.01 0.00 | 0.00 0.00 | -1.39 -1.39", "Hf2 | -3.28 2.17 0.43 | 0.07 -0.06 -0.06 | 0.00 0.01 | 2.75 2.76", "O10 | -1.92 3.50 -3.44 | -0.02 -0.01 0.00 | 0.00 0.00 | -1.40 -1.40", "O11 | 3.41 -1.68 -3.52 | -0.05 0.03 0.03 | 0.00 0.00 | -1.36 -1.38"]}, "curves_in_HSE06": {"columns": "x | Q in u½Å | the cell's energy in eV above its own minimum, of C_O–Mg_Hf(-2) | of C_O–Mg_Hf(-3). Brackets mark a point that the curve leaves out, as one charge's electrons are changing their state there or before it, and a dash one that wasn't obtained.", "points": ["-0.39 | -1.91 | 2.683 | (4.460)", "-0.31 | -1.55 | 1.463 | (3.240)", "-0.23 | -1.12 | 0.629 | (2.408)", "-0.17 | -0.84 | 0.313 | (2.092)", "0.00 | 0.00 | 0.000 | (1.771)", "0.17 | 0.83 | 0.157 | (1.707)", "0.33 | 1.65 | 0.479 | 1.364", "0.50 | 2.47 | 0.847 | 0.868", "0.67 | 3.30 | 1.224 | 0.422", "0.83 | 4.12 | 1.615 | 0.115", "1.00 | 4.95 | 2.061 | 0.000", "1.19 | 5.88 | (2.658) | 0.184", "1.33 | 6.59 | (3.267) | 0.638", "1.47 | 7.29 | – | 1.414", "1.63 | 8.05 | – | 2.727"]}, "host_crystal": {"primitive_cell_Å": ["0.0000 5.0511 0.0000", "-0.0077 0.0000 5.0781", "5.2654 0.0000 -0.0080"], "supercell_matrix": [[-2, 1, -1], [1, -2, -1], [-1, -2, 1]], "nearest_image_Å": 12.5, "means_over_directions_in_r²SCAN": {"optical_permittivity": 4.88, "static_permittivity": 23.6, "mean_longitudinal_optical_phonon_meV": 83}, "masses_of_one_band_and_valley_in_HSE06": {"electron": {"density_of_states": 1.8, "harmonic_mean": 1.8}, "hole": {"density_of_states": 2.5, "harmonic_mean": 1.7}}}, "notes_on_the_results": {"notes_with_values_in_HSE06_unless_they_name_another_method": ["At the other charge's structure C_O–Mg_Hf(-2) has a lower electronic state than the one whose values are given: by 0.48 eV in HSE06 (net spin 2 μB), 0.65 eV in DD-r²SCAN (net spin 2 μB), 0.67 eV in HISS (net spin 2 μB) and 0.46 eV in r²SCAN (net spin 2 μB).", "This C_O–Mg_Hf(-3) lies 0.18 eV above the lowest that was found at that charge, which lies on site 4 of O's 4 kinds (2 Hf and 2 Zr at a mean 2.19 Å in the crystal). The level between the two charges' lowest states, which needs a change of site, is at 3.93 eV from the valence band's edge.", "C_O–Mg_Hf(-3) is never the lowest charge (a negative U), by at least 0.15 eV: -2 and -4 are equal at 3.78 eV from the valence band's edge, though their lowest states and its own aren't all on one kind of site.", "In the search for starts this pair at -3 lay above its separated parts at every Fermi level, so there it isn't bound, and would last only while they can't move.", "In HSE06, DD-r²SCAN and HISS the level stops moving along the line before it reaches the valence band. An excited state, which an extended curve may follow, or other motions could still take it there, so this doesn't show that holes are captured slowly.", "In HSE06, DD-r²SCAN and HISS the carrier changes its orbital on the defect between the minima. The curves keep to one orbital, so barriers beyond that change are less sure.", "In HSE06, DD-r²SCAN, HISS and r²SCAN an atom moves by over 0.6 Å, so one straight vibration describes the change only roughly."]}, "run_times": ["HSE06 relaxation and search for lower electronic states in our DFT code, 4 runs (144 atoms): 30 to 46 s each on one H100.", "HSE06 in our DFT code: both charges' relaxations, the points of both curves, and the searches for lower electronic states (144 atoms): 298 s on one H100.", "HSE06 relaxation of the perfect supercell, and band edges in the primitive cell, in our DFT code (144 atoms): 24 s on one H200.", "HSE06 electron–phonon couplings with the band edges in our DFT code (144 atoms): 119 s on one H100.", "DD-r²SCAN in our DFT code: both charges' relaxations, the points of both curves, and the searches for lower electronic states (144 atoms): 427 s on one H100.", "DD-r²SCAN relaxation of the perfect supercell, and band edges in the primitive cell, in our DFT code (144 atoms): 24 s on one H200.", "HISS in our DFT code: both charges' relaxations, the points of both curves, and the searches for lower electronic states (144 atoms): 419 s on one H100.", "HISS relaxation of the perfect supercell, and band edges in the primitive cell, in our DFT code (144 atoms): 34 s on one H200.", "r²SCAN in our DFT code: both charges' relaxations, the points of both curves, and the searches for lower electronic states (144 atoms): 1,296 s on 32 vCPUs (Intel Xeon 6975P-C).", "r²SCAN relaxation of the perfect supercell, and band edges in the primitive cell, in our DFT code (144 atoms): 17 s on 32 vCPUs (AMD EPYC)."]}